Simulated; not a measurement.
{"formula": "UWB4", "space_group": "Pbam", "property": "orbital make-up of the electronic states", "method": {"name": "r²SCAN, with Löwdin's projections of the states", "program": "our DFT code", "known_error": "In our tests on 61 crystals, our DFT code and VASP agreed within 0.05 eV on a centre and 1 point on a share nine times in ten, but another choice of orbitals often changes a share by 10 to 60% of itself, and typically moves a centre by 0.1 eV, or by 0.3 for an early metal's d and 0.7 for a metal's p."}, "notes": ["Our DFT code projects the states on free atoms' orbitals, made orthogonal by Löwdin's method, and our own script averages over energy, so counts and shares are approximate.", "A shell's centre is the mean energy of the middle 80% of its filled states, over all its element's atoms, and its marks are the means around their 10% and 90% points. Its count includes its share of the bonds, so a formally empty shell has one too.", "Energies are from the Fermi level, and states are counted down to −12 eV, or −17 for U 6d, W 5d and B 2p. A shell may have gaps between its marks, so its centre is a mean and needn't be a level. Weight in a distant band can pull a mark far out, and the centre too.", "In reality the 5f states of U are much changed by spin–orbit coupling and by correlation, which are left out, so their figures are only a rough guide.", "Densities of states are of both spins, and are converged to about 5%, except beside narrow peaks and in dips. Those at the Fermi level are averaged over about 0.1 eV, so beside a steep edge they take in its tail.", "The rest of the states lies in shells that aren't named, such as most elements' outer s, or in no orbital, as between the atoms. Most metals' empty p shells aren't projected on, so their neighbours' counts and shares take in part of that weight.", "The d shell of U is wide enough to take in part of the neighbours' states, so its weight in the filled states and at the Fermi level can be too high.", "These states are calculated without spin–orbit coupling, which would split W 5d.", "The remaining notes are on the crystal's structure and ground state.", "A partly filled 5f shell has several states in r²SCAN, and a calculation can end in one that is up to 0.1 eV per atom above the lowest, with another gap and another ranking of the magnetic orders. In our tests, r²SCAN's volumes for metals with moments on uranium ran from 4% too small to 7% too large.", "DFT can miss strong correlation in the 5f bands of uranium, so the real states at the Fermi level may be quite different.", "r²SCAN can give a metal moments that are too large, or that the real one lacks, and can choose the wrong order."], "caution": "The crystal's structure or ground state is in some doubt; see the notes after the results.", "structure": {"cell": {"a": 5.976, "b": 11.595, "c": 3.664}, "sites": [["U", "4g", 0.1277, 0.1501, 0], ["W", "4g", 0.1341, 0.4104, 0], ["B", "4h", 0.0258, 0.6928, 0.5], ["B", "4h", 0.1159, 0.5472, 0.5], ["B", "4h", 0.1331, 0.967, 0.5], ["B", "4h", 0.2119, 0.8118, 0.5]], "relaxed_in": "r²SCAN", "starting_structure": "a calculated one from the Materials Project"}, "values": {"filled_shells": {"U 6d": {"electrons_per_atom": 2.7, "centre_eV": -4.38, "lower_mark_eV": -10.2, "upper_mark_eV": -1.1}, "U 5f": {"electrons_per_atom": 2.8, "centre_eV": -1.14, "lower_mark_eV": -3.8, "upper_mark_eV": -0.2}, "W 5d": {"electrons_per_atom": 4.7, "centre_eV": -3.58, "lower_mark_eV": -8.3, "upper_mark_eV": -0.9}, "B 2p": {"electrons_per_atom": 2.4, "centre_eV": -4.79, "lower_mark_eV": -9.5, "upper_mark_eV": -2.1}}, "states_at_the_fermi_level_per_eV_per_atom": 0.38, "mean_states_per_eV_per_atom_in_ranges_from_the_fermi_level": {"−1.5 to 0 eV": 0.4, "−0.3 to 0 eV": 0.38, "0 to 0.3 eV": 0.53, "0 to 1.5 eV": 0.86}, "shares_at_the_fermi_level_percent": {"U 5f": 58, "W 5d": 24, "B 2p": 9, "U 6d": 7, "the rest": 2}, "states_at_the_fermi_level_per_eV_per_atom_of_its_element": {"U 6d": 0.17, "U 5f": 1.34, "W 5d": 0.54, "B 2p": 0.051}}, "ground_state": {"method": "r²SCAN", "program": "our DFT code", "energy_above_hull_meV_per_atom": 0, "magnetic_order": "antiferromagnetic"}, "notes_on_the_results": {"notes": ["Within 1.5 eV of the Fermi level the density of states, per eV and atom and averaged over about 0.1 eV, is highest (1.25) at +0.95 eV. Within 1.5 eV of the Fermi level it is lowest (0.13) at −1.40 eV.", "The remaining notes are on the crystal's structure and ground state.", "The ground state's moments on uranium are the spins alone, without the orbital moments that spin–orbit coupling brings. The real moments on uranium, and their order, may be quite different, and in many such metals they vanish."]}, "run_times": {"this_property": ["Our DFT code, r²SCAN single point with density of states (48 atoms, 90 k-points, 594-point k-mesh for the density of states, spin-polarised): 4.7 min on 16 vCPUs (AMD EPYC)."]}}